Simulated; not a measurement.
{"material": "amorphous Si₆₇H₂₀N₇C₆ at 2.205 g/cm³", "nominal_atomic_percent": {"C": 6.0, "H": 20.0, "N": 7.0, "Si": 67.0}, "how_its_cells_were_made": "Learned potentials (NEPs) cooled 6 melts of about 117 atoms (starting temperature 2400 to 2600 K) at 5.2 to 21 K/ps, at the stated density. Of several coolings of each, the amorphous one of lowest energy was annealed by the learned potential PET-MAD. The amorphous ones were 6 from NEP89. VASP, in r²SCAN+rVV10 without spin, then relaxed each glass's atoms at 0 K. Springs hindered gas molecules from forming while it was hot. The density is an input. So fast a quench leaves far more dangling bonds than a real film has, and the composition may really crystallise or unmix.", "caution": "Some of these results are doubtful; see the notes after them.", "remarks": ["Some of these results are doubtful; see the notes after them."], "cell": "Number 3 of 6. One cell's values scatter about the glass's.", "atoms_in_the_cell": {"C": 7, "H": 24, "N": 8, "Si": 79}, "structure": {"method": "A learned potential's quench, last relaxed in r²SCAN+rVV10 by our DFT code.", "cubic_cell_side_angstrom": 12.247, "positions_angstrom": {"C": [[4.85, 8.77, 4.7], [6.22, 11.26, 7.88], [6.48, 11.42, 11.73], [6.04, 7.82, 4.71], [7.17, 10.98, 4.51], [9.23, 11.9, 2.46], [7.11, 10.66, 0.39]], "H": [[7.11, 11.86, 8.06], [4.28, 6.66, 3.04], [6.44, 10.23, 8.17], [7.47, 5.23, 4.1], [8.03, 8.19, 6.45], [8.04, 7.96, 9.15], [4.77, 9.32, 3.76], [6.0, 11.26, 6.82], [3.72, 9.0, 2.03], [7.67, 1.91, 8.27], [6.64, 1.09, 9.79], [6.96, 8.31, 4.39], [6.61, 9.75, 0.75], [4.71, 11.11, 2.03], [7.49, 3.82, 9.23], [8.63, 10.35, 9.91], [5.88, 6.98, 4.03], [4.92, 9.5, 5.51], [7.02, 10.36, 5.4], [6.64, 10.52, 3.68], [3.91, 8.23, 4.83], [6.58, 7.49, 1.93], [6.2, 7.41, 5.7], [11.57, 3.15, 8.43]], "N": [[10.19, 2.33, 6.42], [6.78, 1.25, 3.2], [9.41, 2.04, 3.81], [4.45, 6.8, 7.48], [9.95, 11.84, 5.29], [5.02, 0.91, 5.33], [8.24, 2.48, 1.27], [7.73, 1.22, 5.83]], "Si": [[3.96, 0.11, 2.32], [6.9, 7.21, 9.76], [1.55, 4.34, 7.66], [5.09, 8.57, 10.32], [7.5, 5.9, 11.6], [8.66, 5.53, 3.24], [0.69, 4.05, 5.46], [7.84, 6.86, 1.44], [5.76, 5.78, 8.18], [2.82, 8.94, 0.85], [4.88, 2.18, 6.57], [2.63, 5.0, 9.68], [8.95, 4.1, 9.03], [6.99, 4.66, 6.48], [0.51, 1.4, 2.43], [1.5, 10.8, 9.9], [0.27, 7.82, 7.94], [11.33, 8.13, 12.08], [9.65, 2.85, 0.28], [4.69, 11.81, 8.83], [0.76, 0.82, 9.87], [10.29, 2.4, 8.15], [9.44, 8.52, 1.21], [2.1, 3.98, 11.7], [3.27, 5.94, 6.51], [1.64, 1.9, 8.01], [3.54, 0.39, 4.6], [6.64, 2.42, 0.45], [10.71, 0.5, 9.28], [10.04, 3.64, 3.53], [4.79, 4.02, 9.45], [0.16, 6.14, 4.52], [9.46, 4.77, 11.17], [8.4, 1.36, 2.6], [4.89, 10.88, 10.93], [2.46, 1.75, 11.25], [5.81, 4.3, 11.59], [8.88, 10.76, 0.98], [9.98, 10.51, 9.29], [4.74, 4.28, 5.47], [1.16, 6.28, 2.42], [11.39, 11.16, 6.09], [2.16, 0.53, 0.94], [10.14, 6.94, 4.47], [0.88, 9.79, 5.04], [9.39, 1.26, 5.37], [3.84, 3.49, 3.45], [0.1, 5.8, 9.01], [3.9, 5.25, 0.25], [7.12, 2.36, 6.97], [9.22, 5.38, 7.05], [2.03, 7.32, 9.68], [2.37, 11.22, 5.98], [0.8, 0.67, 6.18], [3.42, 5.58, 2.48], [1.4, 7.56, 5.88], [10.66, 3.9, 5.77], [9.4, 7.62, 6.58], [0.38, 4.91, 0.69], [9.56, 0.98, 11.2], [0.73, 8.36, 1.47], [10.74, 9.32, 7.49], [11.17, 11.94, 2.23], [11.43, 5.96, 11.21], [1.81, 2.14, 4.32], [7.19, 0.78, 11.12], [2.74, 10.88, 11.9], [2.99, 10.38, 8.04], [9.0, 10.95, 4.07], [11.69, 10.01, 10.76], [3.8, 8.16, 8.42], [11.47, 3.21, 1.71], [3.92, 1.82, 8.65], [10.13, 8.96, 3.39], [10.83, 11.58, 12.23], [6.6, 0.5, 4.74], [3.49, 7.38, 11.57], [5.39, 1.91, 2.36], [12.18, 9.93, 2.95]]}}, "density": {"method": "It's an input.", "g_per_cm3": 2.2}, "pressure": {"method": "The static pressure at that density, in r²SCAN+rVV10 by our DFT code.", "known_error": "It was within 1.5 GPa of VASP's in 19 films. It depends on the quench, and isn't a prediction of a deposited film's stress.", "gpa": 1.8}, "thermal_conductivity": {"method": "Calculated by the harmonic theory of Allen and Feldman, in r²SCAN+rVV10 without spin, by our plane-wave PAW DFT code. That relaxed the cell's atoms again at its volume, to 0.003 eV/Å, and found its force constants by perturbation theory, at 500 eV and the k-point (¼, ¼, ¼). They were interpolated to 4×4×4 wavevectors. The long-ranged forces of the Born charges are left out in this cell, where the filled and empty levels at that k-point, which may be a defect's, lie within 0.5 eV, and the levels there are smeared by 0.05 eV. A mode's diffusivity sums its couplings to the others by the heat flux, and we gave that sum's delta function a Gaussian's standard deviation of 1.2 meV, which is four spacings of the lower half of the modes. The modes have Bose–Einstein statistics, and the structure is frozen at every temperature. Anharmonicity, the long free paths of sound waves, any electrons' heat and a film's interfaces are left out.", "known_error": "It failed its check, and can read far too low. For 17 films of silicon nitride, silicon and carbon at room temperature, it gave a median 0.7 of the measured value, and 0.4 to 1.0 for eight in ten. It told them apart no better than one constant does. Hydrogenated silicon came out at a third of the measured value, and a bulk diamond-like carbon at under a tenth. Three carbon films read 0.8 to 1.5 at room temperature, and 0.4 to 0.9 at 100 K.", "cautions": ["Some of these results are doubtful; see the notes after them."], "at_300_k_w_per_m_k": 0.622, "along_x_y_and_z_at_300_k_w_per_m_k": [0.574, 0.663, 0.63], "by_temperature_w_per_m_k": {"100 K": 0.379, "150 K": 0.492, "200 K": 0.558, "250 K": 0.597, "300 K": 0.622, "400 K": 0.651, "500 K": 0.665, "600 K": 0.673}, "notes_on_the_results": {"cautions": ["In this cell, halving or doubling the Gaussian changes the value at 100 K by 16%."]}}, "notes_on_the_results": {"caution": ["Some or all of this glass's cells have partly unmixed, into domains about as wide as a cell. So the values can depend on the cell's size, and needn't be a uniform glass's."], "remarks": ["The cells together hold free molecules, which a real film might lose: 2 C2H6, 4 CH4."]}, "run_times": ["r²SCAN+rVV10 relaxation, perturbation theory and Allen–Feldman sums in our DFT code (118 atoms): 2,024 s on 16 vCPUs (AMD EPYC)."]}